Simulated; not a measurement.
{"formula": "TlTaWO6", "space_group": "Ima2", "property": "lattice thermal conductivity", "of": {"temperature_K": 300}, "method": {"name": "the phonons' Boltzmann equation with three-phonon, four-phonon and isotope scattering, and wave-like tunnelling between branches, on forces from r²SCAN", "program": "The DFT code, phono3py 4.13 and FourPhonon 1.3, with our own scripts for the force constants", "known_error": "In our test of r²SCAN near 300 K on 7 crystals with such strongly damped phonons, it was typically a factor of 1.4 from the measured value, and mostly too low."}, "notes": ["The crystal is taken as perfectly ordered, and any mixing of its elements on one kind of site, as in a solid solution, would usually lower the conductivity, and greatly if their masses differ widely.", "The conductivity is a mean over directions, for the perfect lattice as it is at 0 K, whether or not that survives to this temperature.", "The force constants were fitted to the forces in 78 randomly displaced supercells, with Born charges found by perturbation theory with r²SCAN.", "The strongest bonds set the cubic forces' share, which says little of a loosely held atom.", "The carriers' medians are weighted by the heat that each mode carries, and that of the free path needn't be the product of the other two. These medians follow whichever modes still carry the heat, so more scattering can raise them.", "Branches are counted from the lowest at each wavevector.", "The phonons' mesh has 350 wavevectors, and a listed mode's share of the heat is that of all its equivalent wavevectors together. The modes nearest Γ also stand for the longer waves that the mesh misses, so their shares, and those of the lowest frequencies, depend on the mesh.", "Tunnelling between branches is in the conductivity, and is left out of the shares of the heat and of the medians.", "Wavevectors q are in the reciprocal axes of the conventional cell.", "The vibrations are calculated without spin–orbit coupling, which can shift them with such heavy atoms.", "The remaining notes are on the crystal's structure and ground state.", "In a wide-gap oxide of Ti, V, Nb, Ta, Mo or W, the gap in r²SCAN is typically 0 to 15% below the measured edge of absorption, by our tests.", "With spin–orbit coupling a gap in r²SCAN is usually too narrow, so it needn't be nearer the real one than the gap without."], "caution": "Some of these results are doubtful; see the notes after them.", "values": {"conductivity_W_per_m_K": 1.5, "conductivity_by_axis_W_per_m_K": {"a": 1.7, "b": 1.5, "c": 1.4}, "isotopically_pure_conductivity_W_per_m_K": 1.5, "conductivity_in_100_nm_grains_W_per_m_K": 1.5, "conductivity_by_axis_within_one_100_nm_grain_W_per_m_K": {"a": 1.7, "b": 1.4, "c": 1.4}, "frequency_below_which_heat_is_carried_in_100_nm_grains_cm-1": {"50%": 103, "90%": 384}, "percent_of_heat_by_the_lowest_three_branches_in_100_nm_grains": 2, "lattice_thermal_diffusivity_mm2_per_s": 0.75, "isochoric_heat_capacity_MJ_per_m3_K": 2.04, "heat_carriers": {"median_free_path_nm": 2.7, "median_speed_km_per_s": 2.4, "median_lifetime_ps": 1.1, "percent_of_heat_capacity_that_carries_half_the_heat": 6.1}, "frequency_below_which_heat_is_carried_cm-1": {"50%": 102, "90%": 382}, "percent_of_heat_by_frequency_cm-1": {"0 to 100": 44, "100 to 200": 33, "200 to 300": 9, "300 to 400": 5, "400 to 500": 4, "500 to 600": 1, "over 600": 4}, "percent_of_heat_by_branch": {"1": 0, "2": 1, "3": 1, "4": 0, "5": 1, "6": 0, "7 to 54": 97}, "modes_that_carry_the_most_heat": [{"branch": 12, "at": "q = (1/7, 1/5, 1/5)", "equivalent_wavevectors": 8, "frequency_cm-1": 98, "speed_km_per_s": 4.3, "lifetime_ps": 1.7, "percent_of_heat": 1.1}, {"branch": 11, "at": "q = (2/7, 1/5, 1/5)", "equivalent_wavevectors": 8, "frequency_cm-1": 100, "speed_km_per_s": 4.8, "lifetime_ps": 1.3, "percent_of_heat": 1.0}, {"branch": 2, "at": "q = (1/7, 0, 0)", "equivalent_wavevectors": 2, "frequency_cm-1": 18, "speed_km_per_s": 2.5, "lifetime_ps": 13, "percent_of_heat": 1.0}, {"branch": 10, "at": "q = (1/7, 3/5, 1/5)", "equivalent_wavevectors": 8, "frequency_cm-1": 94, "speed_km_per_s": 4.4, "lifetime_ps": 1.3, "percent_of_heat": 0.9}, {"branch": 10, "at": "q = (2/7, 2/5, 1/5)", "equivalent_wavevectors": 8, "frequency_cm-1": 88, "speed_km_per_s": 4.4, "lifetime_ps": 1.1, "percent_of_heat": 0.8}, {"branch": 11, "at": "q = (1/7, 3/5, 1/5)", "equivalent_wavevectors": 8, "frequency_cm-1": 105, "speed_km_per_s": 3.8, "lifetime_ps": 1.5, "percent_of_heat": 0.8}, {"branch": 11, "at": "q = (2/7, 2/5, 1/5)", "equivalent_wavevectors": 8, "frequency_cm-1": 100, "speed_km_per_s": 4.6, "lifetime_ps": 1.0, "percent_of_heat": 0.7}, {"branch": 11, "at": "q = (1/7, 2/5, 1/5)", "equivalent_wavevectors": 8, "frequency_cm-1": 86, "speed_km_per_s": 3.8, "lifetime_ps": 1.4, "percent_of_heat": 0.7}], "heat_capacity_weighted_anharmonic_linewidth_percent_of_frequency": 7.6, "that_linewidth_without_four_phonon_scattering_percent": 4.8, "cubic_forces_at_classical_thermal_displacements_percent_of_harmonic": 13, "four_phonon_percent_of_heat_carrying_phonons_scattering": 14, "tunnelling_percent_of_conductivity": 33}, "structure": {"cell": {"a": 7.339, "b": 10.179, "c": 7.562}, "sites": [["Tl", "4b", 0.25, 0.1465, 0], ["Ta", "4a", 0, 0, 0.3906], ["W", "4b", 0.25, 0.7429, 0.1666], ["O", "4b", 0.25, 0.0673, 0.3701], ["O", "4b", 0.25, 0.6809, 0.3839], ["O", "8c", 0.0686, 0.629, 0.696], ["O", "8c", 0.0696, 0.6291, 0.0648]], "relaxed_in": "r²SCAN", "starting_structure": "a calculated one from the Materials Project"}, "ground_state": {"method": "r²SCAN", "program": "dft", "energy_above_hull_meV_per_atom": 0, "magnetic_order": "none"}, "notes_on_the_results": {"notes": ["The conductivity would be 13% higher without four-phonon scattering, and unchanged in the relaxation-time approximation.", "The grains' walls are taken to scatter every phonon. The conductivity in grains includes 0.51 W/(m K) of tunnelling, which was calculated again with the walls' scattering added to the modes' widths. The values by axis within one grain include tunnelling.", "Tunnelling isn't calculated again for the mean values without four-phonon scattering and with one isotope of each element, but is held at 0.51 W/(m K).", "By the fitted force constants, the lowest optical mode at Γ is 16 cm⁻¹, moving the atoms mostly along b, with 69% of its kinetic energy on Tl and 13% on W; and the lowest mode of the waves that double the cell, at q = (0, 1/2, 1/2), is 15 cm⁻¹, moving the atoms mostly along b, with 95% of its kinetic energy on Tl. Under 40 cm⁻¹ the fit can be off by tens of cm⁻¹, and can hide a weak instability. A mode can be low because its atoms are heavy, so these shares needn't show which atom is held most loosely.", "At 300 K its phonons are strongly damped. Heat then also shifts their frequencies, which is left out, and can change the value by a third or more.", "The widths and the four-phonon share may be too high, and the conductivity too low, since the crystal has stiff bonds, with phonons up to 980 cm⁻¹, and where such bonds swing, as in a molecular ion, this method can overstate four-phonon scattering.", "A separate calculation of its harmonic spectrum, by frozen waves, found no imaginary mode at its own wavevectors.", "The remaining notes are on the crystal's structure and ground state.", "The crystal's relaxation moved far from the starting structure."]}, "run_times": {"this_property": ["Drawing of randomly displaced supercells: 2 s on 4 vCPUs (Intel Xeon).", "r²SCAN single point, 58 runs: from 5 s (90 atoms, 2 k-points) to 31 s (90 atoms, 4 k-points) on 16 vCPUs, summing to 10 min.", "r²SCAN single point, 24 runs: from 22 s to 28 s (both of those: 54 atoms, 4 k-points) on 4 vCPUs (Intel Xeon), summing to 9.6 min.", "r²SCAN DFPT permittivity and Born charges with their ground state (18 atoms, 45 k-points, further k-points of its own for the field's response): 15 s on 16 vCPUs (AMD EPYC).", "phono3py and FourPhonon, phonon Boltzmann transport with three-phonon scattering and randomly sampled four-phonon processes, after a fit of force constants to given forces (18 atoms, 350 three-phonon q-points): 3.1 min on 16 vCPUs (Intel Xeon).", "Together these used 4.2 vCPU-hours."]}}